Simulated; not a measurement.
{"formula": "Sc7NBr12", "space_group": "R-3", "property": "band gap", "method": {"name": "HSE06, without phonons or spin–orbit coupling", "program": "dft", "known_error": "We have no test on such magnets, and in our tests on 44 magnetic insulators of 3d metals HSE06 missed the measured gap by 0.7 eV on average."}, "notes": ["The least direct gap is taken within one spin.", "HSE06's band edges were sought on its k-mesh, at points where the ground state's bands lie at or near their edges, and where its own levels pointed to a narrower gap. So a place that symmetry doesn't fix is usually taken from those bands, and is only rough.", "Coordinates of k are in the reciprocal axes of the conventional cell.", "The remaining notes are on the crystal's structure and ground state.", "Without a U, r²SCAN+rVV10 can turn an insulating oxide or halide with moments into a metal.", "r²SCAN+rVV10 can give a metal moments that are too large, or that the real one lacks, and can choose the wrong order."], "caution": "The crystal's structure or ground state is in some doubt; see the notes after the results.", "values": {"band_gap_eV": 0.46, "gap_type": "indirect", "valence_top_at": "near k = (0.68, −0.24, 0.4)", "conduction_bottom_at": "near k = (0, 0, 0.59)", "least_direct_gap_eV": 0.52, "least_direct_gap_at": "near k = (0.2, 0.2, 0.53)", "sizes_of_the_largest_moments_within_atomic_spheres_μB": {"Sc": 0.46}}, "structure": {"cell": {"a": 13.574, "c": 9.137}, "sites": [["Sc", "3a", 0, 0, 0], ["Sc", "18f", 0.043, 0.1524, 0.3623], ["N", "3b", 0, 0, 0.5], ["Br", "18f", 0.0239, 0.5872, 0.165], ["Br", "18f", 0.0521, 0.1821, 0.8317]], "relaxed_in": "r²SCAN+rVV10", "starting_structure": "a calculated one from the Alexandria database"}, "ground_state": {"method": "r²SCAN+rVV10", "program": "dft", "energy_above_hull_meV_per_atom": 0, "band_gap_eV": 0.0, "magnetic_order": "ferrimagnetic", "kind_of_order_is_decided_in_this_method": false}, "notes_on_the_results": {"notes": ["At their nearest, the two edges' k-points lie 0.26 Å⁻¹ apart.", "Both edges belong to the spin of the positive moments.", "The remaining notes are on the crystal's structure and ground state.", "The magnetic order is undecided, since the lowest states are too close to rank with confidence."]}, "run_times": {"this_property": ["HSE06 single point with band energies, 2 runs (20 atoms, 28 k-points, spin-polarised): 72 s (bands at 6 k-points) and 1.9 min (bands at 14 k-points) on 16 vCPUs."]}}